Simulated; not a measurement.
{"formula": "SrNi3", "space_group": "Cmcm", "property": "relaxed structure and formation energy", "method": {"name": "r²SCAN", "program": "dft", "known_error": "On magnetic metals in our tests, it missed measured formation enthalpies by 0.08 eV per atom and volumes by 2% on average. Its competing phases and elements may have used any of our builds. Put on one zero, their energies agreed within 0.13 meV per atom in nine of ten, but about one magnetic run in fifty ended in another state."}, "notes": ["A learned potential took the relaxation's first steps, and DFT finished it. No distortion of lower symmetry was looked for, except any that an order of spins or orbitals brings, so the crystal may be unstable against one.", "The hull is built from a list of measured and predicted phases of these elements, in the same method. Most of those were relaxed by a learned potential and then loosely by DFT, which in a few left the potential's cell as it was.", "In our tests the cohesive energies of 22 transition metals missed by 0.4 eV per atom on average, and a compound carries its elements' errors in proportion.", "The states at the Fermi level are averaged over about 0.1 eV.", "A label such as Ni1 counts that element's sites, in the structure's order.", "r²SCAN can give a metal moments that are too large, or that the real one lacks, and can choose the wrong order."], "caution": "Some of these results are doubtful; see the notes after them.", "values": {"formation_energy_eV_per_atom": 0.035, "energy_above_hull_meV_per_atom": 65, "cohesive_energy_eV_per_atom": 3.9, "band_gap_eV": 0.0, "states_at_fermi_level_per_eV_per_atom": 0.83, "unenhanced_sommerfeld_coefficient_mJ_per_K2_per_mol_of_atoms": 1.95, "density_g_per_cm3": 6.07, "volume_Å3_per_atom": 18.04, "magnetic_order": "antiferromagnetic", "kind_of_order_is_decided_in_this_method": false, "net_moment_μB_per_formula_unit": 0.0, "dimensions_of_bonding": 3, "is_polar": false, "nearest_neighbours_Å": {"Ni–Ni": 2.33, "Sr–Ni": 2.89}, "neighbours": {"Sr": "13 Ni at 2.89 to 3.49 Å and 2 Sr at 3.58 Å", "Ni1": "6 Ni (4 at 2.33 and 2 at 2.34 Å) and 3 Sr (1 at 2.89 and 2 at 3.11 Å)", "Ni2": "6 Ni at 2.33 to 2.47 Å and 5 Sr (1 at 2.97, 2 at 3.43 and 2 at 3.49 Å)"}, "lowest_mixture_of_other_formulas": [{"formula": "Sr2Ni3", "space_group": "P-3m1", "share_of_atoms": 0.625, "formation_energy_eV_per_atom": -0.048, "structure_is_from": "OQMD"}, {"formula": "Ni", "share_of_atoms": 0.375}], "energy_above_that_mixture_meV_per_atom": 65}, "structure": {"cell": {"a": 3.915, "b": 10.612, "c": 6.946}, "sites": [["Sr", "4c", 0, 0.0418, 0.25], ["Ni", "4c", 0, 0.7692, 0.25], ["Ni", "8f", 0, 0.296, 0.072]], "relaxed_in": "r²SCAN", "before_relaxation": {"source": "a calculated one from the Alexandria database", "space_group": "Cmcm", "cell": {"a": 3.964, "b": 10.607, "c": 7.007}, "sites": [["Sr", "4c", 0, 0.0431, 0.25], ["Ni", "4c", 0, 0.7704, 0.25], ["Ni", "8f", 0, 0.2981, 0.0728]]}}, "notes_on_the_results": {"notes": ["The formation energy is relative to fcc Sr (ferromagnetic in r²SCAN, unlike the real metal; the moments lower that metal by about 8 meV per Sr atom) and ferromagnetic fcc Ni.", "Another structure of this formula, one from Alexandria in space group P6_3/mmc, lies 38 meV per atom below the crystal. That structure has a formation energy of −0.003 eV per atom and 18.2 Å³ per atom, and is listed with 8 atoms in its primitive cell. On its own mesh of k-points, that structure's gap is zero in r²SCAN.", "The magnetic order is undecided, since the lowest states are too close to rank with confidence."]}, "run_times": {"relaxation_and_ground_state": ["The learned potential PET-OMat, first guess at the structure, which DFT may not use (8 atoms): 8 s on 4 vCPUs (AMD EPYC).", "r²SCAN single point, 8 runs (8 atoms): from 14 s (324 k-points, light settings) to 58 s (324 k-points, spin-polarised, light settings) on 4 vCPUs (Intel Xeon), summing to 4.7 min.", "r²SCAN single point, 15 runs (spin-polarised): from 6 s (8 atoms, 324 k-points, light settings) to 40 s (16 atoms, 180 k-points, light settings) on 16 vCPUs, summing to 4.6 min.", "r²SCAN relaxation, 2 runs (spin-polarised): 10 s (8 atoms, 300 k-points, 6 steps) and 2.5 min (16 atoms, 320 k-points, 4 steps) on 16 vCPUs.", "r²SCAN single point, 2 runs (8 atoms, 324 k-points, spin-polarised, light settings): 9.8 to 14 min each on 4 vCPUs (Intel Xeon).", "r²SCAN single point, 3 runs (8 atoms, 324 k-points, spin-polarised, light settings): 60 s to 2.7 min each on 16 vCPUs, summing to 5.7 min.", "r²SCAN single point with band energies (16 atoms, 320 k-points, bands at 167 k-points, spin-polarised): 1.9 min on 16 vCPUs (Intel Xeon).", "Together these used 5.9 vCPU-hours."]}}